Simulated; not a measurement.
{"formula": "Li3BO3", "space_group": "P2_1/c", "property": "relaxed structure and ground state", "method": {"name": "r²SCAN+D4", "program": "dft", "in_general": "The crystal is relaxed with density functional theory in a plane-wave PAW code, using r²SCAN+D4, with spin. That is r²SCAN, a meta-GGA functional, with the D4 correction for dispersion forces. DFT starts from a learned potential's guess (PET-MAD or PET-OMat) where that lies near the starting structure, and from the starting structure too where the guess goes far. A few collinear magnetic orders are tried wherever a moment survives, and the relaxation keeps the starting symmetry unless such an order lowers it. All this is at 0 K, for perfectly ordered crystals, without zero-point energy, spin–orbit coupling or a Hubbard U. D4 adds an attraction between pairs of atoms, whose strength goes by their elements, their numbers of neighbours and their estimated charges, and a term for triples. For many elements the pairs' strength can change abruptly with the number of neighbours, which put steps of up to 40 meV per atom in the energies of their measured crystals as we scaled the cells. Such steps turned up with Be, Na, Mg, K, Ca, Cr, Mn, Fe, Co, Ni, Rb, Sr, Tc, Ru, Pd, In, Sn, Cs, Ba, Eu, Re, Os, Tl and Pb, though seldom with some of them. Smaller ones, of up to about 7 meV per atom, also turned up with some of the other elements, most often Mo and W."}, "values": {"volume_Å3_per_atom": 8.51, "density_g_per_cm3": 2.22, "formation_energy_eV_per_atom": -2.445, "band_gap_eV": 6.2, "least_direct_gap_eV": 6.2, "magnetic_order": "none"}, "structure": {"cell": {"a": 3.226, "b": 9.118, "c": 8.247, "beta": 100.9}, "sites": [["Li", "4e", 0.0085, 0.2328, 0.4826], ["Li", "4e", 0.2236, 0.023, 0.8878], ["Li", "4e", 0.408, 0.5727, 0.8671], ["B", "4e", 0.3022, 0.1862, 0.2459], ["O", "4e", 0.1349, 0.1733, 0.7217], ["O", "4e", 0.2731, 0.0935, 0.1115], ["O", "4e", 0.4736, 0.1374, 0.4018]], "relaxed_in": "r²SCAN+D4", "starting_structure": "a measured one from the Crystallography Open Database", "before_relaxation": {"space_group": "P2_1/c", "cell": {"a": 3.265, "b": 9.18, "c": 8.316, "beta": 101.05}, "sites": [["Li", "4e", 0.0066, 0.233, 0.4825], ["Li", "4e", 0.229, 0.0229, 0.887], ["Li", "4e", 0.4068, 0.5712, 0.8669], ["B", "4e", 0.302, 0.1859, 0.246], ["O", "4e", 0.1388, 0.1751, 0.7218], ["O", "4e", 0.2755, 0.0936, 0.1138], ["O", "4e", 0.4744, 0.1388, 0.4004]]}}, "measured": ["Measured at an unlisted temperature: a = 3.265 Å, b = 9.180 Å, c = 8.316 Å and β = 101.05° (Stewner, Acta Crystallographica B 27, 904, 1971; COD 2106065). The relaxed volume is 2.6% smaller. In the measured cell, the relaxed fractional coordinates put every atom within 0.03 Å of its measured place."], "notes_on_the_results": {"notes": ["Relaxed Li₃BO₃: space group P2_1/c, 28 atoms in the primitive cell, 8.51 Å³ per atom, 2.22 g/cm³", "Neighbours: Li1 has 5 O (4 at 1.93 to 2.01 and 1 at 2.42 Å). Li2 has 4 O (2 at 1.92, 1 at 1.93 and 1 at 1.94 Å) [LiO₄ tetrahedron, angles 96 to 115°]. Li3 has 4 O (1 at 1.94, 1 at 1.96 and 2 at 1.99 Å) [LiO₄, with angles of 99 to 125°; 1 more O at 2.57 Å]. B has 3 O (1 at 1.37, 1 at 1.38 and 1 at 1.39 Å). O1 has 1 B at 1.39 Å and 5 Li (4 at 1.92 to 2.01 and 1 at 2.42 Å). O2 and O3 have 1 B at 1.37 to 1.38 Å and 4 Li at 1.92 to 2.01 Å. The shortest Li–B distance is 2.32 Å and Li–Li 2.35 Å.", "Formation energy: −2.445 eV per atom, from bcc Li (space group Im-3m), α-rhombohedral B (space group R-3m) and O₂ molecules.", "Magnetism: no moments survive from a start with parallel spins.", "Band gap (r²SCAN+D4): 6.20 eV, direct, at Γ."]}, "run_times": {"this_calculation": ["The learned potential PET-MAD, first guess at the structure, which DFT may not use (28 atoms): 15 s on 4 vCPUs (Intel Xeon).", "r²SCAN+D4 single point, 2 runs (28 atoms): 7 s (48 k-points, spin-polarised) and 10 s (180 k-points) on 16 vCPUs (AMD EPYC).", "r²SCAN+D4 relaxation (28 atoms, 48 k-points, 6 steps): 8 s on 16 vCPUs (AMD EPYC).", "r²SCAN+D4 single point with band energies, 2 runs (28 atoms, 48 k-points): 4 s (bands at 15 k-points) and 6 s (bands at 106 k-points) on 16 vCPUs (AMD EPYC).", "Together these used 10 vCPU-minutes."]}}